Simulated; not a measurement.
{"formula": "Ra2SrN2", "space_group": "P-3m1", "property": "band gap", "method": {"name": "HSE06, without phonons or spin–orbit coupling, but for the values that name the coupling", "program": "dft", "known_error": "In our tests on 27 semiconductors to which it gave under 1 eV, HSE06 missed the measured gap by 0.2 eV on average."}, "notes": ["The change that spin–orbit coupling makes to the gap is from HSE06 made self-consistent with it.", "In our tests on 16 gaps under 4 eV, HSE06 with the coupling was 0.2 eV narrower than measured on average, and it can be 1 eV narrower in an ionic crystal.", "The remaining notes are on the crystal's structure and ground state.", "Nearly all the compounds of Ra from which the hull is built are copies of like elements' compounds, so a missing competing phase is likelier than usual."], "caution": "Some of these results are doubtful; see the notes after them.", "values": {"band_gap_eV": 0.07, "gap_type": "indirect", "valence_top_at": "L", "conduction_bottom_at": "Γ", "least_direct_gap_eV": 0.44, "least_direct_gap_at": "Γ", "band_gap_with_spin_orbit_eV": 0.0}, "structure": {"cell": {"a": 3.909, "c": 10.143}, "sites": [["Ra", "2d", "1/3", "2/3", 0.299], ["Sr", "1a", 0, 0, 0], ["N", "2d", "1/3", "2/3", 0.8354]], "relaxed_in": "r²SCAN+rVV10", "starting_structure": "a guess, made by putting other elements into another crystal's structure, with its cell estimated from like compounds, by learned potentials and a fit to DFT's volumes"}, "ground_state": {"method": "r²SCAN+rVV10", "program": "dft", "energy_above_hull_meV_per_atom": 17, "band_gap_eV": 0.0, "band_gap_with_spin_orbit_eV": 0.0, "magnetic_order": "none"}, "notes_on_the_results": {"notes": ["With the coupling, any gap is under 0.05 eV.", "The remaining notes are on the crystal's structure and ground state.", "The ground state's bands, in r²SCAN+rVV10, touch or overlap only slightly, and that functional can close a real gap.", "Spin–orbit coupling takes the ground state's density of states at the Fermi level from 0.06 to 0.00 per eV per atom."]}, "run_times": {"this_property": ["HSE06 single point with band energies, 2 runs (5 atoms, 144 k-points): 20 s (bands at 5 k-points) and 44 s (bands at 3 k-points) on 16 vCPUs.", "HSE06+SOC single point with band energies (5 atoms, 144 k-points, bands at 1 k-point): 36 min on 32 vCPUs (AMD EPYC).", "Together these used 19 vCPU-hours."]}}